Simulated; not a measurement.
{"formula": "Sr9Ni7O21", "space_group": "R-3c", "property": "effective masses", "method": {"name": "r²SCAN+U without spin–orbit coupling or phonons, as the bare bands' conductivity masses, averaged over each edge's carriers at 300 K", "program": "The DFT code and BoltzTraP2 26.3.1"}, "notes": ["A carrier's mass is the harmonic mean over directions.", "The distance to the next band is the least at one k-point, among the states within 0.1 eV of the edge.", "The moments are held in their order, which a real crystal may have lost at 300 K. Another order, even of nearly the same energy, can halve or double a heavy mass.", "Values are capped at 50 mₑ. A heavier mass is only rough, and the interpolation's noise can make it far too light.", "These masses can depend strongly on the U, and with the same U two codes differed by a quarter in one of our tests. Real carriers in such a crystal may hop as small polarons, which are left out.", "Coordinates of k are in the reciprocal axes of the conventional cell.", "The remaining notes are on the crystal's structure and ground state.", "In our tests on oxides of divalent Mn or Ni, the gap in r²SCAN with a U was mostly too narrow, by up to 1.8 eV.", "r²SCAN+U can choose the wrong magnetic order, or give one to a crystal that really has none."], "caution": "Some of these results are doubtful; see the notes after them.", "structure": {"cell": {"a": 9.486, "c": 35.733}, "sites": [["Sr", "18e", 0.3255, 0, 0.25], ["Sr", "36f", 0.0033, 0.3582, 0.3618], ["Ni", "6b", 0, 0, 0], ["Ni", "12c", 0, 0, 0.0683], ["Ni", "12c", 0, 0, 0.1407], ["Ni", "12c", 0, 0, 0.2152], ["O", "18e", 0.8504, 0, 0.25], ["O", "36f", 0.0251, 0.1655, 0.4015], ["O", "36f", 0.0007, 0.1599, 0.3152], ["O", "36f", 0.0191, 0.162, 0.5326]], "relaxed_in": "r²SCAN+U (U = 2.4 eV on Ni)", "starting_structure": "a calculated one from the Materials Project"}, "values": {"electron_mass_mₑ": 14, "electron_masses_by_direction_mₑ": {"in the ab plane": 18, "along c": 9.3}, "electron_density_of_states_mass_mₑ": 13, "effective_density_of_conduction_states_at_300_K_per_cm3": 1.1e+21, "conduction_bottom_at": "Γ", "distance_to_the_next_conduction_band_of_its_spin_eV": 0.0, "hole_mass_mₑ": 47, "hole_masses_by_direction_mₑ": {"in the ab plane": "over 50", "along c": 32}, "hole_density_of_states_mass_mₑ": 27, "effective_density_of_valence_states_at_300_K_per_cm3": 3.6e+21, "valence_top_at": "near k = (0.21, 0.24, 0.72)", "distance_to_the_next_valence_band_of_its_spin_eV": 0.0}, "ground_state": {"method": "r²SCAN+U", "program": "dft", "energy_above_hull_meV_per_atom": 3, "magnetic_order": "antiferromagnetic", "kind_of_order_is_decided_in_this_method": false}, "notes_on_the_results": {"notes": ["Two bands of one spin meet at the conduction bottom, to within 5 meV.", "The valence band comes within 0.02 eV of its top at Γ too.", "Holes, whose edge lies at a point near k = (0.21, 0.24, 0.72): 61 mₑ in the ab plane and 32.1 along c, with a harmonic mean of 46.9. Their band comes within 0.02 eV of that edge at Γ, where the gap counts as direct. Their density-of-states mass, with all bands and valleys, is 27.3 mₑ. At the edge's own wavevector, the next band of its spin lies 0.03 eV lower. Among the states within 0.1 eV of the edge, that vertical distance falls to zero.", "HSE06 puts the valence top at zone-boundary point k = (0, 0.5, 1), so the holes' masses may differ from these.", "The gap of these bands, 1.55 eV, is well under HSE06's, 2.66, but HSE06 can overstate the gaps of such compounds, so either may be the nearer.", "The interpolation failed our checks on a uniform k-mesh of 108 points, so these masses are from one of 196, with any finer points near the band edges.", "The remaining notes are on the crystal's structure and ground state.", "The magnetic order is undecided, since the lowest states are too close to rank with confidence."], "on_the_method": {"known_error": "We have no test on magnets or on bands as narrow as its electrons' and holes', whose masses depend strongly on the functional and the U, and whose real carriers often hop as small polarons."}}, "run_times": {"this_property": ["r²SCAN+U single point with band energies, 20 runs (74 atoms, 50 k-points, spin-polarised): from 65 s (bands at 1 k-point) to 6.4 min (bands at 108 k-points) on 16 vCPUs (AMD EPYC), summing to 95 min.", "BoltzTraP2, band interpolation and Boltzmann transport, 2 runs (74 atoms, 58 bands): 7 s (92 irreducible k-points) and 12 s (387 irreducible k-points) on 4 vCPUs (AMD EPYC).", "Together these used 25 vCPU-hours."]}}